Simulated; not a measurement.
{"property": "binding energies and charge levels of a defect pair", "host": "rhombohedral LaAlO₃", "formula": "LaAlO3", "space_group": "R-3c", "defect": "Ca on a site of La next to Si on a site of Al", "symbol": "Ca_La–Si_Al", "method": "The defects' values and the gaps are calculated by DFT, and not measured. The main ones are the hybrid HSE06's, with PBE0's and r²SCAN's beside them where those were obtained. The program is the DFT code, a plane-wave PAW code, at 420 eV, with one mean-value k-point in each supercell. In every functional the cell is held at r²SCAN's lattice, and the host's sites and the distances between them are r²SCAN's. At each charge r²SCAN relaxed many starts in the small cell (sites, bonds made or broken, spins and random moves), and the best of those in the main cell. HSE06 then relaxed the best few at the charges that might be stable, with further starts where a carrier might settle on one atom. PBE0, whose gap is wider, relaxed HSE06's lowest states again. Charged cells have Kumagai and Oba's correction (Phys. Rev. B 89, 195205), by our own code, with the static permittivity. Band edges are the perfect crystal's in the same functional, a hybrid's from a coarse mesh plus r²SCAN's change to a fine one, and they aren't shifted to the measured gap. A hybrid's band edges have the atoms where its own relaxed perfect supercell has them. As a check of the size, r²SCAN's lowest structures were relaxed again in the large cell. There is no spin–orbit coupling, dispersion term or vibrational energy. Each run's spin is collinear and fixed. Open shells with no net spin were tried only on dangling bonds in a covalent crystal, or where some moments had turned over by themselves. Holes on separate anions were mostly tried only with parallel spins, so their net spin is undecided.", "known_error": "Against 60 measured levels of pairs, most of them in Si and none a deep one in an oxide, this method's HSE06 missed by 0.09 eV on average and by at most 0.42, so close levels or spins may be in the wrong order, and 14 of the 60 came out metastable or at or beyond a band's edge. Against 18 measured binding energies HSE06 missed by 0.21 eV on average and by at most 0.74, nearly always binding too strongly. Other functionals' values weren't checked against measurements. Levels in wide-gap oxides and nitrides are probably less sure, since they move with the share of exact exchange. The large cell moved about 95% of r²SCAN's levels and bindings by 0.09 eV or less, though it tends to move a layered host's further. Searching 61 defects again, with three times the random moves, found a lower state in HSE06 for 5 of them, by 0.2 to 0.5 eV, and at 7 of 183 stable charges.", "definitions": "The two parts are nearest neighbours of their kinds of site, and an interstitial lies beside its partner or on an atom beside it. A binding energy is the separate parts' energy less the pair's, so it's positive where they attract. At a fixed charge the parts share it in the cheapest way that their counted states allow, which may leave a hole (h⁺) or an electron (e⁻) to the crystal. At a given Fermi level each has its own stable charge, and electrons come and go at that level. A neutral defect is the lowest of its neutral state and its charged ones with their carriers given to the crystal, at the band's edge or self-trapped. Each charge has the lowest sites, shape and spin that were found for it, so a level may join states on unlike sites. Levels are thermodynamic. Stable charges, structures and unlabelled values are HSE06's. A level at or just beyond an edge is of a localised state, and may lie inside the real gap, above all where HSE06's is too narrow. Another functional's values are for the same charges, from its own valence band, and may lie outside its own gap. They're left out where no such state was obtained in it, or its lowest isn't counted. A state isn't counted if a carrier has over 30% of its weight spread on the far half of the atoms, so shallow, hydrogen-like levels are missing, and such a donor or acceptor shows as charged across the gap. Nor is one in which the host breaks down at an extreme charge, by joining its anions with more holes than the parts bring or by further atoms leaving their sites, though most that have a milder charge's shape do count, as do most pairs with v_O at +2. Such states weren't searched in full. A state's energy is its cell's less the perfect cell's, with its electrons exchanged at the valence band's top and no reservoir for its atoms. Its nearest atoms are in Å from its middle. An atom's moment is the spin in its share of the cell, which can be a neighbour's dangling bond's. A small v is a vacancy.", "notes_with_values_in_HSE06_unless_they_name_another_method": [], "band_gap_eV": {"HSE06": 5.46, "PBE0": 6.2, "r2SCAN": 4.4}, "binding_energies": {"at_fixed_charge": [{"reaction": "Ca_La(0) + Si_Al(+1) → Ca_La–Si_Al(+1)", "binding_eV": {"HSE06": 0.03, "PBE0": 0.03}}, {"reaction": "Ca_La(-1) + Si_Al(+1) → Ca_La–Si_Al(0)", "binding_eV": {"HSE06": 0.15, "PBE0": 0.15, "r2SCAN": 0.16, "r2SCAN_in_the_large_cell": 0.15}}], "by_fermi_level_in_HSE06": [{"fermi_level": "the valence band's top", "reaction": "Ca_La(+1) + Si_Al(+1) + e⁻ → Ca_La–Si_Al(+1)", "binding_eV": {"HSE06": -0.1}}, {"fermi_level": "mid-gap", "reaction": "Ca_La(-1) + Si_Al(+1) → Ca_La–Si_Al(0)", "binding_eV": {"HSE06": 0.15}}, {"fermi_level": "the conduction band's bottom", "reaction": "Ca_La(-1) + Si_Al(+1) → Ca_La–Si_Al(0)", "binding_eV": {"HSE06": 0.15}}], "between_neutral_defects_in_HSE06": {"binding_eV": {"HSE06": 5.34}, "with_their_carriers_in_the_crystal": ["Si_Al(+1)"]}}, "stable_charges_in_HSE06": [1, 0], "charge_transition_levels": [{"transition": "(+1/0)", "above_valence_band_eV": {"HSE06": 0.15, "PBE0": 0.51}, "below_conduction_band_in_HSE06_eV": 5.31}], "parts_alone": {"Ca_La": {"stable_charges_in_HSE06": [1, 0, -1], "charge_transition_levels": [{"transition": "(+1/0)", "above_valence_band_eV": {"HSE06": 0.13, "PBE0": 0.49}, "below_conduction_band_in_HSE06_eV": 5.33}, {"transition": "(0/-1)", "above_valence_band_eV": {"HSE06": 0.27, "PBE0": 0.63}, "below_conduction_band_in_HSE06_eV": 5.2}]}, "Si_Al": {"stable_charges_in_HSE06": [1], "charge_transition_levels": []}}, "states": [{"method": "HSE06", "charge": 2, "stable_for_fermi_levels_eV": null, "net_spin_μB": 2, "structure": "One Si lies on a 6-fold site of Al, with 6 O at 1.80 to 1.82 Å. One Ca lies on a 12-fold site of La, with 12 O at 2.45 to 2.91 Å. Those two atoms are 3.18 Å apart. Its largest moments, in μB, are 0.57 on O, 0.43 on O, 0.40 on O and 0.10 on O.", "energy_eV": {"HSE06": 4340.956}, "of_which_Kumagai_Oba_correction_eV": 0.015}, {"method": "HSE06", "charge": 1, "stable_for_fermi_levels_eV": [0.01, 0.15], "net_spin_μB": 1, "structure": "One Si lies on a 6-fold site of Al, with 6 O at 1.80 to 1.82 Å. One Ca lies on a 12-fold site of La, with 12 O at 2.41 to 2.98 Å. Those two atoms are 3.21 Å apart. Its largest moments, in μB, are 0.52 on O and 0.24 on O.", "energy_eV": {"HSE06": 4340.964}, "of_which_Kumagai_Oba_correction_eV": -0.053, "nearest_atoms": ["Si -1.28 -0.77 -0.57", "Ca 1.28 0.77 0.57", "O 0.08 -1.41 0.41", "O -1.45 0.65 0.51", "O -0.13 0.13 -1.62", "O -1.16 -2.21 -1.68", "O -2.67 -0.15 -1.57", "O -2.48 -1.69 0.45", "O 0.14 2.89 0.50", "O 1.52 -0.74 2.62", "O 3.89 0.72 0.54", "O 2.63 -0.03 -1.51", "O -0.08 1.43 2.75", "O 2.63 1.75 2.71", "O 1.50 2.38 -1.77", "O 2.85 3.20 0.44", "O 2.83 -1.78 0.50", "Al -1.28 2.32 1.60", "Al 1.38 0.77 3.76", "Al 1.38 -2.32 1.60", "La 1.39 -2.32 -1.64", "La -1.29 -0.76 2.70", "Al 1.38 3.84 -0.57", "La -1.29 -0.77 -3.86", "La -1.28 2.34 -1.66", "La -3.99 0.77 0.52"], "next_state_found": {"method": "HSE06", "higher_by_eV": {"HSE06": 0.08}, "net_spin_μB": 1, "structure": "One Si lies on a 6-fold site of Al, with 6 O at 1.79 to 1.83 Å. One Ca lies on a 12-fold site of La, with 12 O at 2.49 to 2.88 Å. Those two atoms are 3.24 Å apart. Its largest moments, in μB, are 0.52 on O and 0.16 on O."}}, {"method": "HSE06", "charge": 0, "stable_for_fermi_levels_eV": [0.15, 5.46], "net_spin_μB": 0, "structure": "One Si lies on a 6-fold site of Al, with 6 O at 1.79 to 1.83 Å. One Ca lies on a 12-fold site of La, with 12 O at 2.47 to 2.90 Å. Those two atoms are 3.28 Å apart.", "energy_eV": {"HSE06": 4341.114}, "of_which_Kumagai_Oba_correction_eV": 0, "nearest_atoms": ["Si -1.34 -0.78 -0.55", "Ca 1.34 0.78 0.55", "O 0.01 -1.36 0.48", "O -0.18 0.10 -1.61", "O -1.56 0.68 0.49", "O -1.18 -2.26 -1.60", "O -2.54 -1.68 0.48", "O -2.72 -0.20 -1.59", "O 0.07 2.90 0.53", "O 3.81 0.76 0.55", "O 1.49 -0.79 2.71", "O 1.50 2.31 -1.67", "O 2.59 1.72 2.75", "O 2.57 -0.18 -1.67", "O -0.13 1.39 2.74", "O 2.77 3.27 0.54", "O 2.74 -1.74 0.52", "Al 3.99 2.30 1.62", "Al 1.32 0.76 3.79", "Al 1.32 3.84 -0.54", "Al 3.98 -0.77 -0.55", "Al -1.33 2.31 1.62", "La -1.34 -0.77 2.72", "Al 1.33 0.76 -2.72", "La 1.34 -2.31 -1.64", "Al 1.32 -2.32 1.62"]}], "search": {"charges_tried": [-2, -1, 0, 1, 2], "r2SCAN_relaxations_in_the_small_cell": 221, "r2SCAN_relaxations_in_the_main_cell": 6, "HSE06_relaxations": 9}, "host_crystal": {"lattice": "relaxed in r²SCAN", "primitive_cell_Å": ["-2.6840 1.5496 4.3700", "-2.6840 -1.5496 -4.3700", "0.0000 -3.0992 4.3700"], "atoms_Å": ["La -2.6840 -1.5496 -1.0925", "La -2.6840 -1.5496 5.4625", "Al 0.0000 0.0000 0.0000", "Al -2.6840 -1.5496 2.1850", "O -2.8458 0.0000 3.2775", "O -2.5221 -3.0992 1.0925", "O -3.9450 -2.4646 3.2775", "O -1.4229 -0.6346 1.0925", "O -1.2610 -2.1842 3.2775", "O -4.1069 -0.9150 1.0925"], "static_permittivity_in_r2SCAN_xx_yy_zz": [25.7, 25.7, 28.8], "supercells": {"small": {"atoms": 80, "nearest_image_Å": 10.7}, "main": {"atoms": 160, "nearest_image_Å": 13.1, "matrix": [[-1, 1, -1], [-1, 1, 3], [3, 1, -1]], "k_point": [0.23, -0.23, -0.25]}, "large": {"atoms": 330, "nearest_image_Å": 16.1}}}, "run_times": ["search of many r²SCAN relaxations, four at a time, in the small cell, 8 runs (80 atoms): 585 to 1,306 s each on 16 vCPUs (AMD EPYC, Intel Xeon).", "r²SCAN relaxation, in the main cell, 7 runs: 46 to 437 s each on 8 vCPUs (AMD EPYC).", "HSE06 band edges, in the primitive cell (10 atoms): 12 s on 32 vCPUs (AMD EPYC).", "r²SCAN band edges, in the primitive cell, 2 runs (10 atoms): 6 to 11 s each on 32 vCPUs (AMD EPYC).", "HSE06 relaxation, in the main cell, 10 runs: 6 to 37 s each on one H100.", "r²SCAN relaxation, in the large cell, 2 runs: 5 to 6 s each on one H100.", "PBE0 relaxation, in the main cell, 4 runs: 6 to 26 s each on one H100.", "PBE0 band edges, in the primitive cell (10 atoms): 12 s on 32 vCPUs (AMD EPYC).", "HSE06 band edges, in the primitive cell (10 atoms): 35 s on 16 vCPUs (Intel Xeon).", "PBE0 band edges, in the primitive cell (10 atoms): 26 s on 16 vCPUs (Intel Xeon)."]}